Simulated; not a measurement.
{"formula": "Al3Te3I", "space_group": "Pnma", "property": "relaxed structure and formation energy", "method": {"name": "r²SCAN+rVV10", "program": "our DFT code", "known_error": "On crystals of molecules or chains in our tests, it missed measured formation enthalpies by 0.07 eV per atom and volumes by 3% on average. Its competing phases and elements may have used any of our builds. Put on one zero, their energies agreed within 0.13 meV per atom in nine of ten, but about one magnetic run in fifty ended in another state."}, "notes": ["A learned potential took the relaxation's first steps, and DFT finished it. No distortion of lower symmetry was looked for, except any that an order of spins or orbitals brings, so the crystal may be unstable against one.", "The values with spin–orbit coupling rest on a further run, with no atom moved. All the others leave it out. In our tests on six compounds, our DFT code and VASP differed by 0.01 eV per atom on average in the coupling's effect on the formation energy.", "The hull is built from a list of measured and predicted phases of these elements, in the same method. Most of those were relaxed by a learned potential and then loosely by DFT, which in a few left the potential's cell as it was.", "A label such as Al1 counts that element's sites, in the structure's order.", "The formation energy is relative to fcc Al, trigonal Te and solid I₂.", "Our list of phases has no other structure of this formula, so none was compared.", "The gap in r²SCAN+rVV10 is typically 20 to 30% too narrow, by our tests."], "structure": {"cell": {"a": 11.303, "b": 4.107, "c": 19.886}, "sites": [["Al", "4c", 0.0481, 0.25, 0.1008], ["Al", "4c", 0.1651, 0.25, 0.6324], ["Al", "4c", 0.169, 0.25, 0.9924], ["Te", "4c", 0.0923, 0.25, 0.8657], ["Te", "4c", 0.177, 0.25, 0.4996], ["Te", "4c", 0.2258, 0.25, 0.1904], ["I", "4c", 0.4521, 0.25, 0.8313]], "relaxed_in": "r²SCAN+rVV10", "before_relaxation": {"source": "a measured one from the Crystallography Open Database", "space_group": "Pnma", "cell": {"a": 11.254, "b": 4.1, "c": 19.826}, "sites": [["Al", "4c", 0.0478, 0.25, 0.101], ["Al", "4c", 0.1643, 0.25, 0.6328], ["Al", "4c", 0.1694, 0.25, 0.9924], ["Te", "4c", 0.0927, 0.25, 0.8656], ["Te", "4c", 0.1769, 0.25, 0.5], ["Te", "4c", 0.2261, 0.25, 0.1905], ["I", "4c", 0.4511, 0.25, 0.8313]]}}, "values": {"formation_energy_eV_per_atom": -0.546, "energy_above_hull_meV_per_atom": 0, "cohesive_energy_eV_per_atom": 3.43, "band_gap_eV": 2.19, "gap_is_direct": true, "least_direct_gap_eV": 2.19, "density_g_per_cm3": 4.25, "volume_Å3_per_atom": 32.97, "magnetic_order": "none", "formation_energy_with_spin_orbit_eV_per_atom": -0.535, "least_direct_gap_with_spin_orbit_eV": 2.16, "dimensions_of_bonding": 1, "is_polar": false, "nearest_neighbours_Å": {"Al–I": 2.51, "Al–Al": 2.55, "Al–Te": 2.64}, "neighbours": {"Al1 and Al3": "1 Al at 2.55 Å and 3 Te at 2.67 to 2.70 Å [AlTe₃, with angles of 99, 100, 105 and 106°]", "Al2": "1 I at 2.51 Å and 3 Te (1 at 2.64 and 2 at 2.66 Å) [AlITe₃ tetrahedron, angles 101 to 114°]", "Te1, Te2 and Te3": "3 Al at 2.64 to 2.70 Å", "I": "1 Al at 2.51 Å"}, "lowest_mixture_of_other_formulas": [{"formula": "Al7Te10", "space_group": "R32", "share_of_atoms": 0.486, "formation_energy_eV_per_atom": -0.52, "structure_is_from": "the Materials Project"}, {"formula": "AlTeI", "space_group": "P2_1/c", "share_of_atoms": 0.429, "formation_energy_eV_per_atom": -0.648, "structure_is_by_analogy": true}, {"formula": "Al", "share_of_atoms": 0.086}], "energy_above_that_mixture_meV_per_atom": -16}, "measured": ["Measured at an unlisted temperature: a = 11.254 Å, b = 4.100 Å and c = 19.826 Å (Zeitschrift für Naturforschung B 45, 667, 1990; COD 7223680). The relaxed volume is 0.9% larger. In the measured cell, the relaxed fractional coordinates put every atom within 0.02 Å of its measured place.", "Measured: volume 32.67 Å³/atom (diffraction)."], "notes_on_the_results": {"notes": ["Through their 3 Te, Al1 and Al3 each share corners with 6 Al (Al–Te–Al 88 to 100°). Through its 3 Te and 1 I, Al2 shares corners with 6 Al (Al–Te–Al 93 to 101°).", "The strongest bonds, judged by their lengths, form chains, and the shortest contact between those is Te–I at 4.01 Å.", "No moments survive from a start with parallel spins.", "The band gap is direct, at Γ."]}, "run_times": {"relaxation_and_ground_state": ["Our DFT code, r²SCAN+rVV10 single point (28 atoms, 10 k-points, spin-polarised): 13 s on 16 vCPUs (AMD EPYC).", "Our DFT code, r²SCAN+rVV10 single point (28 atoms, 8 k-points): 15 s on 4 vCPUs (AMD EPYC).", "Our DFT code, r²SCAN+rVV10 relaxation, 2 runs (28 atoms): 19 s (40 k-points, 2 steps) and 21 s (10 k-points, 8 steps) on 16 vCPUs (AMD EPYC).", "Our DFT code, r²SCAN+rVV10 single point with band energies, 3 runs (28 atoms, 10 k-points): from 19 s (bands at 21 k-points) to 25 s (bands at 32 k-points) on 16 vCPUs (AMD EPYC), summing to 63 s.", "Our DFT code, r²SCAN+rVV10+SOC single point with band energies (28 atoms, 8 k-points, bands at 14 k-points): 31 s on 16 vCPUs (AMD EPYC).", "Together these used 40 vCPU-minutes."]}}